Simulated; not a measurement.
{"formula": "SrCrCuAs2", "space_group": "I-4m2", "property": "plasma frequency and Fermi velocity", "method": {"name": "r²SCAN", "program": "The DFT code and BoltzTraP2 26.3.1", "known_error": "In our tests on 28 metals, its plasma frequencies missed the measured ones by 13% in the median and were mostly too high, most of all in the magnets Fe and FeSn, at 1.7 and 2.6 times the measured."}, "notes": ["BoltzTraP2 interpolated the bands from 187 irreducible k-points. The sums over the Fermi surface are at 300 K, without spin–orbit coupling. The plasma frequency is Drude's, unscreened. All electrons are taken to have one mean free path λ, which isn't calculated. Correlations that make electrons heavier are left out.", "These are the figures of the magnetic order that is given, and can change much with that order.", "The remaining notes are on the crystal's structure and ground state.", "r²SCAN puts the magnetic metals Cr, Fe and Co too low in energy beside many of their compounds, so one that has been made can seem unstable, most of all where that element is among its competing phases.", "r²SCAN can give a metal moments that are too large, or that the real one lacks, and can choose the wrong order."], "values": {"plasma_frequency_eV": 2.99, "rms_fermi_velocity_1e5_m_per_s": 4.35, "resistivity_times_mean_free_path_1e-16_ohm_m2": 25.3, "lowest_plasma_frequency_eV": 2.51, "highest_plasma_frequency_eV": 3.2, "resistivity_times_mean_free_path_along_best_axis_1e-16_ohm_m2": 21.2, "resistivity_times_mean_free_path_along_worst_axis_1e-16_ohm_m2": 41.4, "spin_polarisation_of_current_percent": 100}, "structure": {"cell": {"a": 4.066, "c": 12.41}, "sites": [["Sr", "2a", 0, 0, 0], ["Cr", "2c", 0, 0.5, 0.25], ["Cu", "2d", 0, 0.5, 0.75], ["As", "4e", 0, 0, 0.3624]], "relaxed_in": "r²SCAN", "starting_structure": "a guess, made by putting other elements into a known structure and scaling its cell"}, "ground_state": {"method": "r²SCAN", "program": "dft", "energy_above_hull_meV_per_atom": 55, "magnetic_order": "ferromagnetic"}, "notes_on_the_results": {"notes": ["The plasma frequency is 3.20 eV in the ab plane and 2.51 along c, with a root mean square of 2.99.", "The resistivity times λ is 21.2 × 10⁻¹⁶ Ω m² in the ab plane and 41.4 along c, with a harmonic mean of 25.3.", "The mean plasma frequency is 2.99 eV for the majority spin and 0.00 eV for the minority spin, which add in squares. In these sums the two spins have 0.37 and 0.00 states per eV and atom. With one relaxation time, the current's spin polarisation is 100%, in favour of the majority spin."]}, "run_times": {"this_property": ["r²SCAN single point with band energies (5 atoms, 864 k-points, bands at 87 k-points, spin-polarised): 26 s on 4 vCPUs (AMD EPYC).", "r²SCAN single point with band energies, 2 runs (5 atoms, 864 k-points, spin-polarised): 15 s (bands at 187 k-points) and 22 s (bands at 320 k-points) on 16 vCPUs (AMD EPYC).", "BoltzTraP2, band interpolation and Boltzmann transport, 2 runs (5 atoms, 5 bands): 6 s (87 irreducible k-points) and 6 s (187 irreducible k-points) on 4 vCPUs (Intel Xeon).", "Together these used 12 vCPU-minutes."]}}